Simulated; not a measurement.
{"formula": "MgZnMoO4", "space_group": "Imma", "property": "relaxed structure and formation energy", "method": {"name": "r²SCAN+U (U = 2.7 eV on Mo)", "program": "our DFT code", "known_error": "On oxides and halides with a U in our tests, it missed measured formation enthalpies by 0.03 eV per atom and volumes by 1% on average. Its competing phases and elements may have used any of our builds. Put on one zero, their energies agreed within 0.13 meV per atom in nine of ten, but about one magnetic run in fifty ended in another state."}, "notes": ["The hull is built from a list of measured and predicted phases of these elements, in the same method. Most of those were relaxed by a learned potential and then loosely by DFT, which in a few left the potential's cell as it was.", "The energies of the metals with a U, and of O₂, F₂ and Cl₂, each have a shift that is fitted to measured formation enthalpies.", "A label such as O1 counts that element's sites, in the structure's order.", "The formation energy is relative to hcp Mg, hcp Zn, Mo's fitted energy and O₂'s fitted energy.", "Our list of phases has no other structure of this formula, so none was compared.", "In r²SCAN+U, our DFT code puts Mo₂O₃, of which our lists have no measured sample, 0.2 eV per Mo below a mixture of Mo and MoO₂, with the metal at its fitted energy. VASP, whose U acts on other orbitals, puts it 0.1 eV above. So the energy of a reaction in which trivalent Mo changes its valence is unsure by a few tenths of an eV per Mo, which can bear on the energy above the hull.", "The gap in r²SCAN+U may be too narrow, but a U on Mo or W can also open a gap in a crystal that is really a metal.", "r²SCAN+U can choose the wrong magnetic order, or give one to a crystal that really has none."], "caution": "Some of these results are doubtful; see the notes after them.", "structure": {"cell": {"a": 6.059, "b": 5.993, "c": 8.604}, "sites": [["Mg", "4c", 0.25, 0.25, 0.25], ["Zn", "4e", 0, 0.25, 0.6335], ["Mo", "4a", 0, 0, 0], ["O", "8h", 0, 0.0143, 0.2307], ["O", "8i", 0.2393, 0.25, 0.0073]], "relaxed_in": "r²SCAN+U (U = 2.7 eV on Mo)", "before_relaxation": {"source": "a calculated one from the Alexandria database", "space_group": "Imma", "cell": {"a": 6.087, "b": 6.272, "c": 8.638}, "sites": [["Mg", "4c", 0.25, 0.25, 0.25], ["Zn", "4e", 0, 0.25, 0.6372], ["Mo", "4a", 0, 0, 0], ["O", "8h", 0, 0.0174, 0.2343], ["O", "8i", 0.2325, 0.25, 0.0048]]}}, "values": {"formation_energy_eV_per_atom": -2.222, "energy_above_hull_meV_per_atom": 17, "band_gap_eV": 1.29, "gap_is_direct": false, "least_direct_gap_eV": 1.55, "density_g_per_cm3": 5.31, "volume_Å3_per_atom": 11.16, "magnetic_order": "antiferromagnetic", "kind_of_order_is_decided_in_this_method": true, "net_moment_μB_per_formula_unit": 0.0, "dimensions_of_bonding": 3, "is_polar": false, "nearest_neighbours_Å": {"Zn–O": 1.97, "Mo–O": 1.99, "Mg–O": 2.08}, "neighbours": {"Mg": "6 O (4 at 2.08 and 2 at 2.09 Å) [MgO₆ octahedron, angles 84 to 96°]", "Zn": "4 O (2 at 1.97 and 2 at 1.99 Å) [ZnO₄ tetrahedron, angles 105 to 111°]", "Mo": "6 O (2 at 1.99 and 4 at 2.09 Å) [MoO₆ octahedron, angles 86 to 94°]", "O1": "1 Zn at 1.97 Å, 1 Mo at 1.99 Å and 2 Mg at 2.08 Å", "O2": "1 Zn at 1.99 Å, 2 Mo at 2.09 Å and 1 Mg at 2.09 Å"}, "shortest_distances_of_other_pairs_Å": {"Mo–Mo": 3.0, "Mg–Mo": 3.03, "Mg–Mg": 3.03, "Zn–Mo": 3.49, "Mg–Zn": 3.5, "Zn–Zn": 3.63}, "lowest_mixture_of_other_formulas": [{"formula": "MoO2", "space_group": "P4_2/mnm", "share_of_atoms": 0.429, "formation_energy_eV_per_atom": -2.052, "structure_is_from": "the Materials Project"}, {"formula": "MgO", "space_group": "Fm-3m", "share_of_atoms": 0.286, "formation_energy_eV_per_atom": -3.047, "structure_is_from": "the Materials Project"}, {"formula": "ZnO", "space_group": "P6_3mc", "share_of_atoms": 0.286, "formation_energy_eV_per_atom": -1.71, "structure_is_from": "the Materials Project"}], "energy_above_that_mixture_meV_per_atom": 17}, "notes_on_the_results": {"notes": ["DFT reaches this structure both by itself and after a learned potential has taken the relaxation's first steps. Its relaxation looked for no distortion of lower symmetry, except any that an order of spins or orbitals brings. A separate calculation of its harmonic phonons, in the same method, gave an imaginary mode. That may mean that the crystal would distort at 0 K, but in a metal or a magnet it can also be only an error of that calculation. These values are for the structure as given.", "Through its 6 O, Mg shares edges with 2 Mg and 4 Mo, and corners with 6 Zn. Through its 4 O, Zn shares corners with 6 Mg and 6 Mo. Through its 6 O, Mo shares edges with 4 Mg and 2 Mo, and corners with 6 Zn.", "Occupations of the d shells' natural orbitals, out of 1 for each spin, with U = 2.7 eV on Mo: Mo, majority 0.98, 0.96, 0.37, 0.34, 0.28 and minority 0.34, 0.31, 0.21, 0.17 × 2.", "The electrons with a U may settle in several states, and this is the lowest that a search found in this cell.", "The band gap is indirect, from the zone-boundary point k = (0, 0, 1) to Γ. The least direct gap lies at the zone-boundary point k = (0, 0, 1). Here k is in the reciprocal axes of the conventional cell.", "A U works against bonds between atoms of Mo or W, and favours moments in their place. In our tests the U stretched the Mo–Mo pairs of four halides 0.6 to 0.7 Å beyond their measured lengths, which r²SCAN alone missed by 0.2 to 0.3. It stretched two other crystals' by 0.2, and left several as they were. In this crystal, atoms of Mo or W have moments, and their polyhedra share edges or faces. Not all such neighbours really bond. But if these do, their moments, their couplings and the gap may be false, and a form with shorter bonds may be more stable. An oxide may also seem much more stable than it is: of 36 with such moments, the U lowered the energy above the hull in 28, and by over 100 meV per atom in 11."]}, "run_times": {"relaxation_and_ground_state": ["The learned potential PET-MAD, first guess at the structure, which DFT may not use (14 atoms): 12 s on 4 vCPUs (AMD EPYC).", "Our DFT code, r²SCAN+U single point, 10 runs (14 atoms): from 10 s (5×5×5 k-mesh, light settings) to 29 s (4×4×4 k-mesh, spin-polarised) on 4 vCPUs (AMD EPYC), summing to 2.6 min.", "Our DFT code, r²SCAN+U single point, 12 runs (spin-polarised): from 10 s (14 atoms, 360 k-points) to 22 s (56 atoms, 32 k-points, light settings) on 16 vCPUs (AMD EPYC), summing to 2.9 min.", "Our DFT code, r²SCAN+U search for the lowest filling of the orbitals, 3 runs (14 atoms, 16 k-points, spin-polarised, light settings): 9 s to 2.7 min each on 4 vCPUs (AMD EPYC), summing to 5.3 min.", "Our DFT code, r²SCAN+U relaxation, 7 runs (spin-polarised): from 11 s (14 atoms, 5×5×5 k-mesh, 2 steps) to 44 s (56 atoms, 16 k-points, 8 steps) on 16 vCPUs (AMD EPYC), summing to 3.0 min.", "Our DFT code, r²SCAN+U single point with band energies, 2 runs (14 atoms, 288 k-points, spin-polarised): 15 s (bands at 29 k-points) and 26 s (bands at 134 k-points) on 16 vCPUs (AMD EPYC).", "Together these used 2.3 vCPU-hours."]}}